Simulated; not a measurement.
{"formula": "CdGeO3", "space_group": "R-3", "property": "Bader charges", "method": {"name": "r²SCAN, with Bader's analysis of the density", "program": "our DFT code", "known_error": "In our tests on over 100 crystals, our DFT code's and VASP's mean charges of an element differed by 0.01 e in the median, and by about 0.3 e at most, in perchlorates, where our DFT code's match a calculation with all the electrons."}, "notes": ["A Bader charge is not an oxidation state: in a salt it's usually smaller, and in an alloy it also counts how the atoms share the space.", "Our own script averages the atoms' charges, and gives any maximum of the density on a bond between two like atoms of a non-metal or metalloid to those atoms.", "The remaining notes are on the crystal's structure and ground state.", "The measured crystal that matches it was made under high pressure, and may be only metastable at normal pressure.", "A real form can lie above another if it is made at high pressure or temperature. DFT can also misrank two forms, as r²SCAN puts rutile above anatase, and hcp Co above bcc.", "The gap of an oxide of Zn, Cd, In or tetravalent Sn in r²SCAN is often half the real one."], "caution": "The crystal's structure or ground state is in some doubt; see the notes after the results.", "values": {"mean_charges_e": {"Cd": 1.34, "Ge": 2.51, "O": -1.28}, "mean_basin_volumes_Å3": {"Cd": 14.0, "Ge": 6.3, "O": 12.1}}, "structure": {"cell": {"a": 5.111, "c": 15.016}, "sites": [["Cd", "6c", 0, 0, 0.1336], ["Ge", "6c", 0, 0, 0.3405], ["O", "18f", 0.0103, 0.3933, 0.929]], "relaxed_in": "r²SCAN", "starting_structure": "a measured one from the Crystallography Open Database"}, "ground_state": {"method": "r²SCAN", "program": "our DFT code", "energy_above_hull_meV_per_atom": 12, "magnetic_order": "none"}, "notes_on_the_results": {"notes": ["The remaining notes are on the crystal's structure and ground state.", "Another structure of this formula, one from the Materials Project in space group I4_1/a, lies 7 meV per atom below the crystal."]}, "run_times": {"this_property": ["Our DFT code, r²SCAN single point with Bader charges (10 atoms, 432 k-points): 17 s on 4 vCPUs (AMD EPYC)."]}}